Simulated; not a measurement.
{"formula": "Ir3Sn7", "space_group": "Im-3m", "property": "shifts of the vibrations at Γ with pressure", "method": {"name": "harmonic modes at Γ, from force constants by perturbation theory in r²SCAN, in cells with 2% less and more volume, with the shape and atoms relaxed", "program": "The DFT code, with our own scripts for the modes and their slopes", "known_error": "In our only test on a metal, Sb, the slope was nearly twice the measured one, while in 14 insulators without moments, half of 62 measured slopes, all under 10 cm⁻¹ per GPa, were met within 0.4."}, "notes": ["A Grüneisen parameter is −d ln ν/d ln V, and a slope is that times the frequency over the bulk modulus, both at zero pressure and 0 K.", "In our tests, two codes' Grüneisen parameters differed by up to 0.15 for lines above 170 cm⁻¹, and mostly by up to 0.4 for those from 90 to 150, and none under 90 was compared. For a line near 90 cm⁻¹ that pressure softens fast, they were −5.9 and −4.4.", "In our tests on 20 non-magnetic metals in r²SCAN, 1.5 times the k-points along each axis changed the highest line's Grüneisen parameter by 3% or less in 18, and by 10 and 14% in the other two.", "The k-points can move a metal's low modes far: in our tests a denser mesh raised one by half in one metal, and made a large imaginary one real in another.", "The values leave out spin–orbit coupling.", "The remaining notes are on the crystal's structure and ground state.", "r²SCAN puts grey tin, the reference for Sn, about 0.1 eV per atom too far below white tin, the metal (against the real difference in Mehl et al., arXiv:2010.07168). So a metal's formation energy can be about 0.1 eV too high for each Sn atom, as our fit to measured intermetallics also finds, with a wide scatter. That changes its energy above the hull only where elemental Sn is a competing phase."], "caution": "Some of these results are doubtful; see the notes after them.", "structure": {"cell": {"a": 9.428}, "sites": [["Ir", "12e", 0.342, 0, 0], ["Sn", "12d", 0.25, 0, 0.5], ["Sn", "16f", 0.1648, 0.1648, 0.1648]], "relaxed_in": "r²SCAN", "starting_structure": "a measured one from the Crystallography Open Database"}, "values": {"highest_mode_slope_cm-1_per_GPa": 3.0, "highest_mode_gruneisen_parameter": 1.7, "least_gruneisen_parameter_of_modes_from_50_cm-1": 0.9, "modes": [{"frequency_cm-1": 58, "symmetry": "A2u", "allowed_in": "neither Raman nor infrared", "gruneisen_parameter": 0.9, "slope_cm-1_per_GPa": 0.4, "kinetic_energy_and_motion": "Sn 100%"}, {"frequency_cm-1": 77, "symmetry": "T1g", "allowed_in": "neither Raman nor infrared", "gruneisen_parameter": 2.4, "slope_cm-1_per_GPa": 1.4, "kinetic_energy_and_motion": "Sn 70%, Ir 30%"}, {"frequency_cm-1": 87, "symmetry": "T2u", "allowed_in": "neither Raman nor infrared", "gruneisen_parameter": 2.2, "slope_cm-1_per_GPa": 1.5, "kinetic_energy_and_motion": "Sn 80%, Ir 20%"}, {"frequency_cm-1": 89, "symmetry": "T1g", "allowed_in": "neither Raman nor infrared", "gruneisen_parameter": 0.9, "slope_cm-1_per_GPa": 0.6, "kinetic_energy_and_motion": "Sn 88%"}, {"frequency_cm-1": 96, "symmetry": "T1u", "allowed_in": "infrared", "gruneisen_parameter": 1.1, "slope_cm-1_per_GPa": 0.8, "kinetic_energy_and_motion": "Ir 59%, Sn 41%"}, {"frequency_cm-1": 112, "symmetry": "Eu", "allowed_in": "neither Raman nor infrared", "gruneisen_parameter": 2.4, "slope_cm-1_per_GPa": 2.1, "kinetic_energy_and_motion": "Sn 100%"}, {"frequency_cm-1": 113, "symmetry": "T1u", "allowed_in": "infrared", "gruneisen_parameter": 1.8, "slope_cm-1_per_GPa": 1.6, "kinetic_energy_and_motion": "Sn 75%, Ir 25%"}, {"frequency_cm-1": 114, "symmetry": "T2g", "allowed_in": "Raman", "gruneisen_parameter": 1.5, "slope_cm-1_per_GPa": 1.4, "kinetic_energy_and_motion": "Sn 89%"}, {"frequency_cm-1": 116, "symmetry": "Eg", "allowed_in": "Raman", "gruneisen_parameter": 1.6, "slope_cm-1_per_GPa": 1.5, "kinetic_energy_and_motion": "Ir 57%, Sn 43%"}, {"frequency_cm-1": 119, "symmetry": "T2u", "allowed_in": "neither Raman nor infrared", "gruneisen_parameter": 1.8, "slope_cm-1_per_GPa": 1.6, "kinetic_energy_and_motion": "Ir 64%, Sn 36%"}, {"frequency_cm-1": 125, "symmetry": "T2g", "allowed_in": "Raman", "gruneisen_parameter": 2.0, "slope_cm-1_per_GPa": 2.0, "kinetic_energy_and_motion": "Ir 74%, Sn 26%"}, {"frequency_cm-1": 130, "symmetry": "T1u", "allowed_in": "infrared", "gruneisen_parameter": 2.2, "slope_cm-1_per_GPa": 2.2, "kinetic_energy_and_motion": "Sn 55%, Ir 45%"}, {"frequency_cm-1": 136, "symmetry": "T1g", "allowed_in": "neither Raman nor infrared", "gruneisen_parameter": 2.8, "slope_cm-1_per_GPa": 3.0, "kinetic_energy_and_motion": "Ir 57%, Sn 43%"}, {"frequency_cm-1": 140, "symmetry": "A2g", "allowed_in": "neither Raman nor infrared", "gruneisen_parameter": 3.1, "slope_cm-1_per_GPa": 3.4, "kinetic_energy_and_motion": "Sn 100%"}, {"frequency_cm-1": 143, "symmetry": "T2g", "allowed_in": "Raman", "gruneisen_parameter": 2.2, "slope_cm-1_per_GPa": 2.5, "kinetic_energy_and_motion": "Sn 89%"}, {"frequency_cm-1": 156, "symmetry": "A1g", "allowed_in": "Raman", "gruneisen_parameter": 2.7, "slope_cm-1_per_GPa": 3.3, "kinetic_energy_and_motion": "Ir 100%"}, {"frequency_cm-1": 163, "symmetry": "T1u", "allowed_in": "infrared", "gruneisen_parameter": 2.0, "slope_cm-1_per_GPa": 2.5, "kinetic_energy_and_motion": "Sn 92%"}, {"frequency_cm-1": 173, "symmetry": "T2u", "allowed_in": "neither Raman nor infrared", "gruneisen_parameter": 2.13, "slope_cm-1_per_GPa": 2.9, "kinetic_energy_and_motion": "Sn 84%, Ir 16%"}, {"frequency_cm-1": 181, "symmetry": "T1u", "allowed_in": "infrared", "gruneisen_parameter": 2.66, "slope_cm-1_per_GPa": 3.8, "kinetic_energy_and_motion": "Sn 78%, Ir 22%"}, {"frequency_cm-1": 182, "symmetry": "Eg", "allowed_in": "Raman", "gruneisen_parameter": 2.72, "slope_cm-1_per_GPa": 3.9, "kinetic_energy_and_motion": "Sn 57%, Ir 43%"}, {"frequency_cm-1": 194, "symmetry": "Eg", "allowed_in": "Raman", "gruneisen_parameter": 2.12, "slope_cm-1_per_GPa": 3.2, "kinetic_energy_and_motion": "Sn 99%"}, {"frequency_cm-1": 199, "symmetry": "T2g", "allowed_in": "Raman", "gruneisen_parameter": 1.84, "slope_cm-1_per_GPa": 2.9, "kinetic_energy_and_motion": "Sn 96%"}, {"frequency_cm-1": 229, "symmetry": "A1g", "allowed_in": "Raman", "gruneisen_parameter": 1.7, "slope_cm-1_per_GPa": 3.0, "kinetic_energy_and_motion": "Sn 100%"}], "bulk_modulus_GPa": 128}, "ground_state": {"method": "r²SCAN", "program": "dft", "energy_above_hull_meV_per_atom": 23, "magnetic_order": "none"}, "notes_on_the_results": {"notes": ["If it's really a metal, free electrons largely hide the infrared lines.", "A separate calculation of its harmonic spectrum, by frozen waves, found no imaginary mode at its own wavevectors.", "The remaining notes are on the crystal's structure and ground state.", "Spin–orbit coupling takes the ground state's density of states at the Fermi level from 0.09 to 0.18 per eV per atom."]}, "run_times": {"this_property": ["r²SCAN relaxation in a fixed cell, 3 runs (20 atoms, 6×6×6 k-mesh): from 11 s (2 steps) to 24 s (3 steps) on 16 vCPUs (Intel Xeon), summing to 55 s.", "r²SCAN DFPT Γ-point phonons with their ground state, 3 runs (20 atoms, 6×6×6 k-mesh): 34 to 67 min each on 16 vCPUs, summing to 2.4 h.", "Together these used 39 vCPU-hours."]}}